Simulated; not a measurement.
{"formula": "BaGdCuO2(BO3)", "space_group": "P4bm", "property": "magnetic ground state among collinear orders", "method": {"name": "r²SCAN", "program": "dft", "known_error": "On compounds whose moments are Gd's in our tests, it told rightly whether a magnet has a net moment or is an antiferromagnet in 74 of 88, and gave a net moment to 14 of the 68 antiferromagnets. Its competing phases and elements may have used any of our builds. Put on one zero, their energies agreed within 0.13 meV per atom in nine of ten, but about one magnetic run in fifty ended in another state."}, "notes": ["The moments are spins alone, and a site's is that within a sphere whose radius is about 0.4 of its atom's shortest bond."], "caution": "Some of these results are doubtful; see the notes after them.", "structure": {"cell": {"a": 5.465, "c": 7.451}, "sites": [["Ba", "2a", 0, 0, 0], ["Gd", "2a", 0, 0, 0.4924], ["Cu", "2b", 0.5, 0, 0.2777], ["B", "2b", 0.5, 0, 0.7529], ["O", "2b", 0.5, 0, 0.9387], ["O", "4c", 0.157, 0.657, 0.6641], ["O", "4c", 0.2524, 0.7524, 0.2922]], "relaxed_in": "r²SCAN", "starting_structure": "a calculated one from the Materials Project"}, "values": {"magnetic_order": "antiferromagnetic", "kind_of_order_is_decided_in_this_method": false, "net_moment_μB_per_formula_unit": 0.0, "site_moments_μB": {"Gd": [6.9, -6.9], "Cu": [0.51, -0.51]}, "list_of_orders": [{"order": "the ground state's order (spins opposed in all of the Cu–Cu pairs at 3.86 Å, none at 7.47 Å, all of the Gd–Gd pairs at 3.86 Å and half of the Cu–Gd pairs at 3.17 Å)", "energy_meV_per_magnetic_atom": -36}, {"order": "spins opposed in all of the Cu–Cu pairs at 3.86 Å, all at 7.47 Å, all of the Gd–Gd pairs at 3.86 Å and half of the Cu–Gd pairs at 3.17 Å", "energy_meV_per_magnetic_atom": -36}, {"order": "spins opposed in all of the Cu–Cu pairs at 3.86 Å, none at 7.47 Å, none of the Gd–Gd pairs at 3.86 Å and half of the Cu–Gd pairs at 3.17 Å", "energy_meV_per_magnetic_atom": -35}, {"order": "parallel spins (no moment on Cu)", "energy_meV_per_magnetic_atom": 0}]}, "ground_state": {"method": "r²SCAN", "program": "dft", "energy_above_hull_meV_per_atom": 0}, "notes_on_the_results": {"notes": ["By their coarse meshes of k-points, the list's energies can be several meV off.", "The magnetic order is undecided, since the lowest states are too close to rank with confidence. One of them has a net moment of 7.0 μB per formula unit, and the values are for another. Cu spins are opposed in all of the Cu–Cu pairs at 3.86 Å and in none at 5.47 Å. Gd spins are opposed in all of the Gd–Gd pairs at 3.86 Å and in none at 5.47 Å. The spins form alternating (100) layers, 2.7 Å apart. The pairs of Cu spins that O bridges at over 140° are Cu–O–Cu at 3.86 Å (174°), all opposed.", "This is the lowest state found from 15 collinear starts. The list's distances and energies, per Gd or Cu atom, are from rougher runs with fewer k-points, on the structure relaxed from parallel spins. With the two compared states relaxed and with the full k-points, this state lies 40 meV per Gd or Cu atom below parallel spins. The list leaves out further states, from −6.7 up. In the list, the state at 0 is a metal.", "Without a U, the gap in r²SCAN of a compound with moments on an open d shell can be several times too narrow."]}}